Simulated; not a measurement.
{"formula": "La11Pt4In9", "space_group": "Cmmm", "property": "relaxed structure and formation energy", "method": {"name": "r²SCAN", "program": "dft", "known_error": "On alloys and other crystals with few anions or none in our tests, it missed measured formation enthalpies by 0.05 eV per atom and volumes by 1.5% on average. Its competing phases and elements may have used any of our builds. Put on one zero, their energies agreed within 0.13 meV per atom in nine of ten, but about one magnetic run in fifty ended in another state."}, "notes": ["A learned potential took the relaxation's first steps, and DFT finished it. No distortion of lower symmetry was looked for, except any that an order of spins or orbitals brings, so the crystal may be unstable against one.", "The values with spin–orbit coupling rest on a further run, with no atom moved. All the others leave it out.", "The hull is built from a list of measured and predicted phases of these elements, in the same method. Most of those were relaxed by a learned potential and then loosely by DFT, which in a few left the potential's cell as it was.", "In our tests the cohesive energies of 22 transition metals missed by 0.4 eV per atom on average, and a compound carries its elements' errors in proportion.", "The states at the Fermi level are averaged over about 0.1 eV.", "A label such as La1 counts that element's sites, in the structure's order.", "The formation energy is relative to double hcp La, fcc Pt and tetragonal In.", "Our list of phases has no other structure of this formula, so none was compared."], "structure": {"cell": {"a": 15.2, "b": 22.76, "c": 3.914}, "sites": [["La", "2a", 0, 0, 0], ["La", "4g", 0.3112, 0, 0], ["La", "4i", 0, 0.1613, 0], ["La", "4i", 0, 0.3736, 0], ["La", "8p", 0.2445, 0.1717, 0], ["Pt", "8q", 0.1553, 0.3989, 0.5], ["In", "2c", 0.5, 0, 0.5], ["In", "8q", 0.1005, 0.264, 0.5], ["In", "8q", 0.1484, 0.0695, 0.5]], "relaxed_in": "r²SCAN", "before_relaxation": {"source": "a calculated one from the Alexandria database", "space_group": "Cmmm", "cell": {"a": 15.22, "b": 22.813, "c": 3.913}, "sites": [["La", "2a", 0, 0, 0], ["La", "4g", 0.3103, 0, 0], ["La", "4i", 0, 0.1611, 0], ["La", "4i", 0, 0.3733, 0], ["La", "8p", 0.2443, 0.1715, 0], ["Pt", "8q", 0.1541, 0.3987, 0.5], ["In", "2c", 0.5, 0, 0.5], ["In", "8q", 0.1015, 0.2634, 0.5], ["In", "8q", 0.1469, 0.0701, 0.5]]}}, "values": {"formation_energy_eV_per_atom": -0.903, "energy_above_hull_meV_per_atom": 0, "cohesive_energy_eV_per_atom": 4.55, "band_gap_eV": 0.0, "states_at_fermi_level_per_eV_per_atom": 0.61, "unenhanced_sommerfeld_coefficient_mJ_per_K2_per_mol_of_atoms": 1.44, "density_g_per_cm3": 8.2, "volume_Å3_per_atom": 28.21, "magnetic_order": "none", "formation_energy_with_spin_orbit_eV_per_atom": -0.895, "band_gap_with_spin_orbit_eV": 0.0, "states_at_fermi_level_with_spin_orbit_per_eV_per_atom": 0.61, "dimensions_of_bonding": 3, "is_polar": false, "nearest_neighbours_Å": {"La–Pt": 2.95, "In–In": 3.05, "Pt–In": 3.07, "La–In": 3.37}, "neighbours": {"La1": "8 In at 3.38 Å and 4 La (2 at 3.67 and 2 at 3.91 Å) [cuboctahedron]", "La2": "4 Pt at 3.06 Å, 6 In (2 at 3.47 and 4 at 3.53 Å) and 2 La at 3.91 Å", "La3": "8 In (4 at 3.41 and 4 at 3.64 Å) and 5 La (1 at 3.67, 2 at 3.72 and 2 at 3.91 Å)", "La4": "4 Pt at 3.12 Å, 6 In (2 at 3.48 and 4 at 3.52 Å) and 6 La (2 at 3.91, 2 at 4.02 and 2 at 4.06 Å)", "La5": "2 Pt at 2.95 Å (83° apart), 6 In (2 at 3.37, 2 at 3.39 and 2 at 3.61 Å) and 6 La at 3.57 to 4.04 Å", "Pt": "6 La (2 at 2.95, 2 at 3.06 and 2 at 3.12 Å) and 3 In (1 at 3.07, 1 at 3.18 and 1 at 3.30 Å)", "In1": "4 Pt at 3.30 Å and 8 La (4 at 3.47 and 4 at 3.48 Å)", "In2 and In3": "1 In at 3.05 to 3.16 Å, 1 Pt at 3.07 to 3.18 Å and 8 La at 3.37 to 3.64 Å"}, "shortest_distances_of_other_pairs_Å": {"Pt–Pt": 3.91}, "lowest_mixture_of_other_formulas": [{"formula": "La5Pt2In4", "space_group": "Pbam", "share_of_atoms": 0.917, "formation_energy_eV_per_atom": -0.921, "structure_is_by_analogy": true}, {"formula": "LaIn", "space_group": "I4/mmm", "share_of_atoms": 0.083, "formation_energy_eV_per_atom": -0.66, "structure_is_from": "our own calculations"}], "energy_above_that_mixture_meV_per_atom": -4}, "notes_on_the_results": {"notes": ["The relaxed crystal is itself among the listed phases, one built by analogy with a form of La₁₁Ni₄In₉.", "No lower state came from starting with parallel or opposed spins."]}, "run_times": {"relaxation_and_ground_state": ["The learned potential PET-MAD, first guess at the structure, which DFT may not use (24 atoms): 17 s on 4 vCPUs (AMD EPYC).", "r²SCAN single point (24 atoms, 18 k-points, spin-polarised): 2.2 min on 4 vCPUs (Intel Xeon).", "r²SCAN single point, 12 runs: from 8 s (24 atoms, 80 k-points, light settings) to 2.3 min (48 atoms, 40 k-points, spin-polarised, light settings) on 16 vCPUs, summing to 9.7 min.", "r²SCAN relaxation (24 atoms, 64 k-points, 5 steps): 39 s on 16 vCPUs (Intel Xeon).", "r²SCAN single point with band energies (24 atoms, 90 k-points, bands at 72 k-points): 92 s on 16 vCPUs (Intel Xeon).", "r²SCAN single point with density of states (24 atoms, 32 k-points, 256-point k-mesh for the density of states): 27 s on 16 vCPUs (Intel Xeon).", "r²SCAN+SOC single point with density of states (24 atoms, 32 k-points, 256-point k-mesh for the density of states): 2.1 min on 16 vCPUs (Intel Xeon).", "Together these used 4.0 vCPU-hours."]}}